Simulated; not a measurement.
{"material": "amorphous In₅₁Zn₃₉W₁₀ oxide", "family": "amorphous oxide semiconductors", "design": {"base": "In", "second": "Zn", "second_percent": 39, "third": "W", "third_percent": 10, "fourth": null, "fourth_percent": 0}, "nominal_atomic_percent": {"In": 20.77, "O": 59.27, "W": 4.07, "Zn": 15.89}, "method": "One cell of this glass, which learned potentials quenched from the melt and DFT then relaxed. One cell's values scatter about the glass's. Springs kept the hot anions from pairing. So fast a quench leaves more disorder than a real glass has, and the composition may really crystallise or unmix. VASP then calculated the cells in r²SCAN+rVV10 at one k-point, without spin. A cell counts as relaxed if no force is over 0.15 eV/Å. A learned potential proposes how the ions follow a strain or a field, and directions in which it slides are pinned. That can leave one cell's modulus a fifth too high. The moduli are Voigt's averages, an upper bound. Neighbours are counted within 1.32 times the cation's usual distance to its three nearest anions, and their means are over the cations. The mean bond length averages each kind of bond's median. The formation energy is from the elements' crystals and molecules, whose runs had their own cutoff and k-meshes, with no correction. The electrons' responses are plain r²SCAN's. ε∞ is from our DFT code, by perturbation theory on a 3×3×3 mesh, with the cells as VASP had relaxed them. The ions' part of κ is VASP's, with Born charges from a finite field at one k-point. The spectrum is VASP's, of independent electrons on a 3×3×3 mesh, with the empty bands raised by HSE06's shift. Tauc's line is fitted where α is 30,000 to 200,000 per cm, and no gap is given where it ends well below the cells' lowest transitions. The index is at 633 nm, from our DFT code's ε∞, with that spectrum's dispersion.", "check_against_measurements": {"summary": "Against measurements on dense films and bulk glasses of oxides and oxynitrides, this method's mean error, and its root-mean-square error in a change, were: density 1% low and 5% (45 cases); Young's modulus 18% low and 21% (29 cases); index 1% high and 3% (34 cases); dielectric constant κ 3% low and 37% (76 cases); Tauc gap 13% low and 23% (31 cases, and 1 with no value). Over amorphous materials of all sorts, they were 1% high and 2% for 50 bond lengths, and 1% high and 13% for 53 coordination numbers. No formation energy or thermal conductivity was compared. Those cases had ε∞ from VASP's finite field at one k-point, so the index and κ with our DFT code's ε∞ haven't been compared with measurements.", "properties": {"density": {"bar": "met", "least_change_taken_as_resolved": "12%"}, "Young's modulus": {"bar": "missed, with an error in a change of 21% (23% among films), against a bar of 11% and 64% for predicting no change", "least_change_taken_as_resolved": "26%"}, "refractive index": {"bar": "missed, with an error in a change of 4.1% among films, against a bar of 3.5% and 19% for predicting no change", "least_change_taken_as_resolved": "7%"}, "dielectric constant κ": {"bar": "missed, with an error in a change of 37% (45% among films), against a bar of 15% and 90% for predicting no change", "least_change_taken_as_resolved": "57%"}, "mean bond length": {"bar": "missed, with an error in a change of 2.7% among films, against a bar of 2% and 22% for predicting no change", "least_change_taken_as_resolved": "4%"}, "mean coordination number": {"bar": "missed, with an error in a change of 13% (15% among films), against a bar of 10% and 69% for predicting no change", "least_change_taken_as_resolved": "17%"}}}, "atoms_in_the_cell": {"In": 20, "O": 58, "W": 4, "Zn": 16}, "density_g_per_cm3": 6.645, "youngs_modulus_gpa": 109.851, "mean_coordination": 5.1, "mean_bond_length_angstrom": 2.072, "formation_energy_ev_per_atom": -1.802, "static_dielectric_constant": 17.115, "refractive_index": 2.171, "tauc_gap_ev": 2.883, "bulk_modulus_gpa": 102.878, "shear_modulus_gpa": 41.546, "electronic_dielectric_constant": 4.461, "hse06_gap_between_levels_at_gamma_ev": 2.685, "failures": [], "structure_from_the_learned_potential": {"cubic_cell_side_angstrom": 10.796, "positions_angstrom": {"In": [[10.649, 6.523, 3.109], [5.083, 10.458, 9.202], [4.55, 3.065, 9.983], [0.783, 2.915, 2.463], [2.159, 0.593, 8.307], [10.467, 1.367, 10.499], [2.901, 5.771, 1.836], [8.673, 1.391, 3.056], [5.399, 8.507, 1.051], [1.949, 8.971, 10.632], [2.963, 8.901, 3.004], [2.195, 3.711, 7.192], [8.48, 6.748, 6.359], [0.976, 6.826, 7.948], [0.461, 9.07, 5.609], [7.522, 1.665, 8.31], [1.549, 3.929, 10.325], [6.645, 5.399, 9.718], [5.399, 5.246, 6.622], [1.608, 1.148, 5.055]], "O": [[3.001, 1.784, 6.546], [3.4, 4.929, 5.888], [10.174, 8.052, 7.152], [3.408, 7.736, 1.221], [9.055, 4.603, 6.842], [6.251, 10.308, 0.207], [5.358, 3.263, 5.537], [8.436, 5.448, 0.109], [8.962, 10.338, 1.758], [2.501, 2.471, 3.663], [7.319, 8.348, 5.677], [6.606, 9.787, 7.962], [9.154, 7.118, 1.86], [10.762, 3.03, 9.281], [5.426, 1.654, 8.651], [0.461, 2.846, 6.049], [6.847, 1.205, 6.414], [4.199, 7.832, 4.449], [4.509, 5.014, 3.031], [10.266, 8.699, 3.814], [2.406, 9.906, 4.783], [9.446, 2.449, 1.323], [1.669, 9.995, 1.689], [8.54, 8.307, 10.117], [0.6, 10.439, 9.532], [0.73, 0.022, 6.762], [5.229, 10.04, 5.576], [4.761, 7.536, 7.0], [1.019, 4.846, 1.375], [8.837, 3.079, 4.584], [0.252, 4.446, 3.779], [6.716, 2.245, 2.817], [8.842, 0.496, 9.401], [7.674, 10.561, 4.131], [2.134, 7.865, 6.291], [0.364, 7.65, 0.378], [4.416, 2.049, 1.07], [7.136, 6.335, 7.876], [0.762, 5.357, 6.281], [3.562, 9.952, 7.516], [7.855, 3.469, 9.194], [6.73, 5.569, 5.06], [10.191, 6.106, 9.254], [1.862, 6.904, 3.391], [2.689, 2.54, 9.035], [8.849, 10.374, 6.606], [4.937, 4.756, 8.588], [9.504, 5.982, 4.766], [6.601, 7.896, 2.592], [3.266, 10.613, 10.127], [2.471, 7.717, 9.129], [6.213, 3.945, 0.379], [3.501, 4.773, 0.103], [2.027, 5.152, 8.652], [5.533, 7.267, 10.064], [1.423, 1.971, 0.729], [4.423, 10.164, 2.17], [10.778, 1.101, 3.531]], "W": [[3.898, 8.807, 6.081], [10.146, 4.171, 5.412], [9.522, 6.993, 0.006], [7.244, 10.155, 5.859]], "Zn": [[4.927, 1.668, 6.564], [3.663, 6.217, 9.479], [10.057, 10.077, 8.105], [5.69, 0.768, 1.932], [6.953, 3.537, 4.565], [6.32, 7.984, 8.395], [5.772, 6.659, 3.786], [8.143, 10.127, 0.011], [2.203, 6.212, 5.164], [8.289, 8.77, 2.925], [9.521, 4.332, 8.715], [10.78, 10.149, 2.526], [8.089, 3.471, 0.484], [5.305, 3.556, 2.026], [3.794, 3.657, 4.397], [2.967, 0.736, 1.143]]}}, "structure_relaxed_by_dft": {"cubic_cell_side_angstrom": 10.775, "positions_angstrom": {"In": [[10.602, 6.521, 3.104], [5.079, 10.453, 9.184], [4.562, 3.064, 9.962], [0.759, 2.912, 2.455], [2.142, 0.592, 8.304], [10.438, 1.339, 10.491], [2.868, 5.76, 1.829], [8.652, 1.387, 3.056], [5.381, 8.496, 1.04], [1.954, 8.947, 10.613], [2.952, 8.889, 3.002], [2.183, 3.696, 7.188], [8.478, 6.733, 6.372], [0.983, 6.817, 7.945], [0.436, 9.066, 5.613], [7.535, 1.665, 8.261], [1.553, 3.898, 10.304], [6.647, 5.399, 9.711], [5.375, 5.248, 6.612], [1.591, 1.149, 5.051]], "O": [[2.995, 1.784, 6.523], [3.379, 4.921, 5.892], [10.147, 8.048, 7.171], [3.398, 7.717, 1.218], [9.003, 4.586, 6.817], [6.238, 10.289, 0.206], [5.35, 3.276, 5.541], [8.434, 5.434, 0.142], [8.964, 10.347, 1.729], [2.482, 2.469, 3.645], [7.329, 8.326, 5.683], [6.617, 9.792, 7.946], [9.132, 7.146, 1.841], [10.767, 2.967, 9.227], [5.449, 1.66, 8.632], [0.452, 2.83, 6.055], [6.841, 1.209, 6.369], [4.172, 7.808, 4.443], [4.472, 5.013, 3.034], [10.233, 8.681, 3.816], [2.405, 9.894, 4.788], [9.444, 2.452, 1.334], [1.666, 9.975, 1.685], [8.555, 8.288, 10.051], [0.596, 10.395, 9.536], [0.726, 0.029, 6.767], [5.237, 9.997, 5.56], [4.748, 7.513, 6.994], [0.981, 4.837, 1.354], [8.821, 3.055, 4.568], [0.246, 4.445, 3.773], [6.701, 2.25, 2.817], [8.827, 0.492, 9.372], [7.649, 10.518, 4.087], [2.111, 7.852, 6.281], [0.402, 7.593, 0.37], [4.412, 2.052, 1.064], [7.119, 6.315, 7.867], [0.738, 5.348, 6.28], [3.565, 9.955, 7.501], [7.856, 3.456, 9.182], [6.711, 5.566, 5.047], [10.158, 6.074, 9.213], [1.84, 6.897, 3.38], [2.708, 2.525, 9.02], [8.857, 10.375, 6.563], [4.932, 4.752, 8.582], [9.472, 5.973, 4.76], [6.578, 7.87, 2.574], [3.264, 10.587, 10.11], [2.489, 7.709, 9.1], [6.212, 3.947, 0.384], [3.492, 4.756, 0.115], [2.014, 5.137, 8.648], [5.54, 7.273, 10.04], [1.41, 1.963, 0.729], [4.417, 10.142, 2.172], [10.756, 1.092, 3.537]], "W": [[3.881, 8.794, 6.073], [10.121, 4.157, 5.402], [9.521, 6.969, 10.765], [7.235, 10.14, 5.836]], "Zn": [[4.921, 1.68, 6.559], [3.67, 6.204, 9.455], [10.011, 10.014, 8.119], [5.673, 0.777, 1.94], [6.94, 3.551, 4.549], [6.329, 7.984, 8.355], [5.744, 6.647, 3.78], [8.125, 10.089, 10.77], [2.191, 6.197, 5.146], [8.257, 8.761, 2.91], [9.53, 4.287, 8.675], [10.76, 10.117, 2.525], [8.086, 3.461, 0.492], [5.281, 3.572, 2.021], [3.778, 3.639, 4.396], [2.957, 0.744, 1.145]]}}, "run_times": ["r²SCAN response to a field in our DFT code, 4 runs (96 to 103 atoms): 27 to 35 s each on one H100."]}